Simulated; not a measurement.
{"material": "monolayer arsenene on NiTe₂", "family": "contacts to monolayer semiconductors", "design": {"channel": "arsenene", "contact": "NiTe2", "face": null}, "system": "monolayer arsenene on NiTe₂", "channel": "arsenene", "contact": "NiTe₂", "contact_structure": "1T", "contact_face": "(0001)", "method": "One unstrained sheet on a slab of the contact, relaxed in r²SCAN+rVV10 by our DFT code, with 0.1 eV of Gaussian smearing, from a structure that the learned potential PET-MAD had chosen and relaxed. The free sheet's HSE06 band edges, with spin–orbit shifts from r²SCAN in VASP, are placed by the electrostatic potential at the sheet's innermost atoms. The values are the cells' weighted mean.", "check_against_measurements": {"summary": "Against published spectra of 18 monolayers on clean conductors (such as those of Bruix et al.), hole barriers were 0.20 eV off (root mean square, and 0.64 at worst), and the change from one channel to another 0.13 eV off, while three monolayer transistors' electron barriers (Xing et al. and Liu et al.) were 0.16 to 0.63 eV under the calculated ones. The change from one contact to another is much less sure: in those spectra it was 0.23 eV off, no better than predicting no change (0.20), and in devices, mostly of thicker flakes that were calculated as one sheet, it was 0.34 eV off against 0.42, a gain that rests on one laboratory's series, with only 5 of 14 large calculated changes measured at half their size or more. One more measured contact gave no result, as its relaxation didn't settle. A later comparison, with one spectrum each of MoSSe, WSSe, PtTe₂, phosphorene, arsenene and PbI₂ (such as that of Sakano et al.), was worse: their hole barriers were 0.38 eV off (0.73 for phosphorene), and a change of channel 0.41 eV, against 0.73 for predicting none. Beyond those, only the dichalcogenides of Mo and W, PtSe₂, InSe and GaSe were compared. The other properties, the metallic compounds and most of the other contacts weren't.", "properties": {"electron barrier": {"bar": "missed, with an error of 0.23 eV in a change of contact in spectra, against 0.20 for predicting no change, though it met the bar in devices and, over all the spectra, for a change of channel", "least_change_taken_as_resolved": "0.45 eV"}, "hole barrier": {"bar": "missed, with an error of 0.23 eV in a change of contact in spectra, against 0.20 for predicting no change, though it met the bar in devices and, over all the spectra, for a change of channel", "least_change_taken_as_resolved": "0.45 eV"}}, "failed": {"a barrier's change between two contacts, against spectra": "an error in a change of 0.23 eV, against a bar of 0.40 and 0.20 for predicting no change, though it beat that against devices"}}, "limits": "This is an ideal, clean and static contact to an undoped sheet, unlike a metal that is evaporated straight onto one. The free sheet's edges are moved rigidly, which leaves out the contact's screening of the gap and the mixing of their states. Barriers read from transistors can be far lower. Only pure Fe, Co and Ni have spin, and no charge density wave is looked for, though a contact's free top layer can relax into one. The sheet can shift one thin slab's work function by up to about 0.3 eV.", "definitions": "The electron barrier is the sheet's conduction edge less the Fermi level, and the hole barrier the Fermi level less its valence edge. The spacing is between the two facing planes of atoms. The work of separation parts the two without letting either relax.", "free_sheet": {"structure": "buckled honeycomb", "lattice_A": [3.559, 3.559], "ionisation_energy_eV": 5.683, "electron_affinity_eV": 3.578}, "values": {"electron_barrier_eV": 0.882, "hole_barrier_eV": 1.223, "work_function_of_slab_underside_eV": 4.653, "vacuum_level_change_on_adding_sheet_eV": -0.175, "rigid_work_of_separation_J_per_m2": 0.284, "spacing_between_outer_planes_A": 3.358}, "cells": [{"contact_thickness": "2 layers", "contact_strains": [0.0345, -0.0283], "area_A2": 219.44, "weight": 1, "values": {"electron_barrier_eV": 0.882, "hole_barrier_eV": 1.223, "work_function_of_slab_underside_eV": 4.653, "vacuum_level_change_on_adding_sheet_eV": -0.175, "rigid_work_of_separation_J_per_m2": 0.284, "spacing_between_outer_planes_A": 3.358}, "largest_force_eV_per_A": 0.007, "structure_from_learned_potential": {"cell_A": [[-14.238, 0.0, 0.0], [5.339, -15.413, 0.0], [0.0, 0.0, 27.087]], "symbols": ["As", "As", "As", "As", "As", "As", "As", "As", "As", "As", "As", "As", "As", "As", "As", "As", "As", "As", "As", "As", "As", "As", "As", "As", "As", "As", "As", "As", "As", "As", "As", "As", "As", "As", "As", "As", "As", "As", "As", "As", "Te", "Te", "Te", "Te", "Te", "Te", "Te", "Te", "Te", "Te", "Te", "Te", "Te", "Te", "Te", "Te", "Te", "Ni", "Ni", "Ni", "Ni", "Ni", "Ni", "Ni", "Ni", "Ni", "Ni", "Ni", "Ni", "Ni", "Ni", "Ni", "Ni", "Ni", "Te", "Te", "Te", "Te", "Te", "Te", "Te", "Te", "Te", "Te", "Te", "Te", "Te", "Te", "Te", "Te", "Te", "Te", "Te", "Te", "Te", "Te", "Te", "Te", "Te", "Te", "Te", "Te", "Te", "Te", "Te", "Te", "Te", "Te", "Ni", "Ni", "Ni", "Ni", "Ni", "Ni", "Ni", "Ni", "Ni", "Ni", "Ni", "Ni", "Ni", "Ni", "Ni", "Ni", "Ni", "Te", "Te", "Te", "Te", "Te", "Te", "Te", "Te", "Te", "Te", "Te", "Te", "Te", "Te", "Te", "Te", "Te"], "positions_A": [[-13.91, -26.402, 18.375], [-12.065, -25.474, 19.735], [-15.658, -23.33, 18.698], [-13.807, -22.382, 20.047], [-17.306, -20.291, 18.645], [-15.566, -19.199, 20.025], [-19.083, -17.212, 18.302], [-17.358, -16.129, 19.7], [-10.291, -26.421, 18.272], [-8.53, -25.409, 19.694], [-12.138, -23.355, 18.479], [-10.274, -22.358, 19.776], [-13.836, -20.332, 18.661], [-11.976, -19.252, 19.878], [-15.531, -17.256, 18.467], [-13.761, -16.128, 19.762], [-17.358, -14.117, 18.247], [-15.603, -13.074, 19.635], [-6.702, -26.382, 18.35], [-4.993, -25.403, 19.859], [-8.498, -23.334, 18.354], [-6.769, -22.285, 19.803], [-10.296, -20.314, 18.391], [-8.476, -19.225, 19.677], [-12.04, -17.262, 18.392], [-10.217, -16.163, 19.648], [-13.801, -14.119, 18.294], [-12.045, -13.065, 19.678], [-3.199, -26.37, 18.458], [-1.401, -25.48, 19.914], [-4.896, -23.295, 18.563], [-3.197, -22.309, 20.087], [-6.651, -20.268, 18.372], [-4.942, -19.183, 19.81], [-8.481, -17.218, 18.222], [-6.697, -16.16, 19.575], [-10.292, -14.097, 18.273], [-8.5, -13.115, 19.672], [-6.735, -14.086, 18.215], [-4.944, -13.123, 19.619], [-11.613, -2.504, 15.036], [-7.756, -1.583, 15.058], [-3.838, -0.682, 15.052], [0.053, 0.199, 15.033], [-9.001, -5.231, 15.067], [-5.083, -4.291, 15.065], [-1.196, -3.392, 15.039], [-10.217, -8.893, 15.072], [-6.318, -7.96, 15.072], [-2.429, -7.015, 15.066], [1.4, -6.139, 15.054], [-7.576, -11.612, 15.047], [-3.699, -10.664, 15.054], [0.166, -9.766, 15.066], [-4.994, -14.294, 15.033], [-1.13, -13.379, 15.054], [2.771, -12.511, 15.057], [-11.145, -4.674, 13.732], [-7.271, -3.76, 13.774], [-3.381, -2.845, 13.742], [0.486, -1.949, 13.697], [-8.511, -7.401, 13.78], [-4.623, -6.474, 13.776], [-0.756, -5.566, 13.729], [-9.761, -11.036, 13.751], [-5.877, -10.116, 13.748], [-2.0, -9.194, 13.756], [1.859, -8.304, 13.75], [-7.147, -13.749, 13.706], [-3.277, -12.828, 13.729], [0.599, -11.929, 13.758], [-9.893, -1.046, 13.719], [-6.015, -0.134, 13.756], [3.216, -14.65, 13.728], [-9.427, -3.21, 12.451], [-5.562, -2.296, 12.472], [-1.684, -1.388, 12.422], [-12.046, -0.485, 12.404], [-6.802, -5.922, 12.497], [-2.931, -5.006, 12.457], [0.943, -4.108, 12.418], [-8.054, -9.548, 12.472], [-4.173, -8.626, 12.472], [-0.3, -7.725, 12.448], [-10.668, -6.835, 12.463], [-5.442, -12.261, 12.431], [-1.561, -11.349, 12.454], [2.311, -10.46, 12.46], [-2.836, -14.988, 12.441], [1.04, -14.083, 12.456], [-9.318, -13.178, 12.429], [-11.62, -2.72, 9.617], [-7.747, -1.813, 9.617], [-3.874, -0.907, 9.617], [0.0, 0.0, 9.617], [-9.003, -5.44, 9.617], [-5.13, -4.533, 9.617], [-1.256, -3.626, 9.617], [-10.26, -9.066, 9.617], [-6.386, -8.16, 9.617], [-2.512, -7.253, 9.617], [1.361, -6.346, 9.617], [-7.642, -11.786, 9.617], [-3.769, -10.88, 9.617], [0.105, -9.973, 9.617], [-5.025, -14.506, 9.617], [-1.152, -13.6, 9.617], [2.722, -12.693, 9.617], [-11.167, -4.835, 8.329], [-7.293, -3.929, 8.329], [-3.42, -3.022, 8.329], [0.454, -2.116, 8.329], [-8.55, -7.555, 8.329], [-4.676, -6.649, 8.329], [-0.803, -5.742, 8.329], [-9.806, -11.182, 8.329], [-5.932, -10.275, 8.329], [-2.059, -9.368, 8.329], [1.815, -8.462, 8.329], [-7.189, -13.902, 8.329], [-3.315, -12.995, 8.329], [0.558, -12.088, 8.329], [-9.91, -1.209, 8.329], [-6.037, -0.302, 8.329], [3.176, -14.808, 8.329], [-9.457, -3.324, 7.0], [-5.583, -2.418, 7.0], [-1.71, -1.511, 7.0], [-12.074, -0.604, 7.0], [-6.84, -6.044, 7.0], [-2.966, -5.138, 7.0], [0.907, -4.231, 7.0], [-8.096, -9.671, 7.0], [-4.222, -8.764, 7.0], [-0.349, -7.858, 7.0], [-10.713, -6.951, 7.0], [-5.479, -12.391, 7.0], [-1.605, -11.484, 7.0], [2.268, -10.577, 7.0], [-2.862, -15.11, 7.0], [1.012, -14.204, 7.0], [-9.352, -13.297, 7.0]]}, "structure_after_dft": {"cell_A": [[-14.238, 0.0, 0.0], [5.339, -15.413, 0.0], [0.0, 0.0, 27.087]], "symbols": ["As", "As", "As", "As", "As", "As", "As", "As", "As", "As", "As", "As", "As", "As", "As", "As", "As", "As", "As", "As", "As", "As", "As", "As", "As", "As", "As", "As", "As", "As", "As", "As", "As", "As", "As", "As", "As", "As", "As", "As", "Te", "Te", "Te", "Te", "Te", "Te", "Te", "Te", "Te", "Te", "Te", "Te", "Te", "Te", "Te", "Te", "Te", "Ni", "Ni", "Ni", "Ni", "Ni", "Ni", "Ni", "Ni", "Ni", "Ni", "Ni", "Ni", "Ni", "Ni", "Ni", "Ni", "Ni", "Te", "Te", "Te", "Te", "Te", "Te", "Te", "Te", "Te", "Te", "Te", "Te", "Te", "Te", "Te", "Te", "Te", "Te", "Te", "Te", "Te", "Te", "Te", "Te", "Te", "Te", "Te", "Te", "Te", "Te", "Te", "Te", "Te", "Te", "Ni", "Ni", "Ni", "Ni", "Ni", "Ni", "Ni", "Ni", "Ni", "Ni", "Ni", "Ni", "Ni", "Ni", "Ni", "Ni", "Ni", "Te", "Te", "Te", "Te", "Te", "Te", "Te", "Te", "Te", "Te", "Te", "Te", "Te", "Te", "Te", "Te", "Te"], "positions_A": [[-13.827, -26.385, 18.274], [-12.026, -25.455, 19.693], [-15.64, -23.297, 18.644], [-13.77, -22.39, 19.985], [-17.318, -20.271, 18.79], [-15.521, -19.212, 20.115], [-19.024, -17.222, 18.433], [-17.324, -16.08, 19.818], [-10.226, -26.402, 18.283], [-8.478, -25.403, 19.72], [-12.074, -23.328, 18.443], [-10.245, -22.327, 19.781], [-13.849, -20.308, 18.657], [-11.946, -19.238, 19.818], [-15.542, -17.267, 18.58], [-13.697, -16.13, 19.757], [-17.289, -14.133, 18.288], [-15.538, -13.051, 19.65], [-6.687, -26.36, 18.313], [-4.936, -25.447, 19.797], [-8.435, -23.301, 18.419], [-6.738, -22.283, 19.913], [-10.25, -20.298, 18.37], [-8.47, -19.175, 19.681], [-12.044, -17.271, 18.315], [-10.188, -16.148, 19.499], [-13.79, -14.14, 18.279], [-11.976, -13.082, 19.571], [-3.172, -26.345, 18.304], [-1.367, -25.497, 19.764], [-4.882, -23.27, 18.624], [-3.146, -22.351, 20.128], [-6.59, -20.253, 18.505], [-4.931, -19.15, 19.982], [-8.406, -17.22, 18.16], [-6.687, -16.101, 19.552], [-10.264, -14.103, 18.097], [-8.467, -13.111, 19.474], [-6.642, -14.092, 18.106], [-4.906, -13.085, 19.554], [-11.245, -2.341, 15.029], [-7.355, -1.41, 15.034], [-3.448, -0.49, 15.03], [0.418, 0.378, 15.019], [-8.591, -5.056, 15.048], [-4.697, -4.117, 15.046], [-0.843, -3.223, 15.033], [-9.813, -8.705, 15.046], [-5.932, -7.774, 15.047], [-2.064, -6.854, 15.05], [1.776, -5.972, 15.048], [-7.188, -11.425, 15.026], [-3.333, -10.485, 15.034], [0.538, -9.596, 15.05], [-4.631, -14.12, 15.012], [-0.749, -13.2, 15.031], [3.169, -12.318, 15.029], [-10.753, -4.496, 13.736], [-6.876, -3.573, 13.746], [-3.002, -2.654, 13.725], [0.859, -1.77, 13.7], [-8.111, -7.208, 13.747], [-4.235, -6.285, 13.748], [-0.376, -5.388, 13.732], [-9.361, -10.84, 13.725], [-5.489, -9.923, 13.726], [-1.617, -9.013, 13.739], [2.25, -8.124, 13.747], [-6.769, -13.562, 13.694], [-2.899, -12.64, 13.721], [0.988, -11.74, 13.738], [-9.51, -0.866, 13.721], [-5.627, 0.058, 13.735], [3.601, -14.455, 13.706], [-9.031, -3.021, 12.45], [-5.163, -2.094, 12.45], [-1.289, -1.191, 12.415], [-11.656, -0.3, 12.412], [-6.396, -5.721, 12.466], [-2.528, -4.806, 12.45], [1.34, -3.924, 12.433], [-7.647, -9.348, 12.446], [-3.771, -8.43, 12.454], [0.1, -7.539, 12.455], [-10.269, -6.645, 12.461], [-5.05, -12.068, 12.422], [-1.169, -11.163, 12.45], [2.712, -10.267, 12.453], [-2.446, -14.797, 12.441], [1.435, -13.888, 12.439], [-8.921, -12.98, 12.412], [-11.62, -2.72, 9.634], [-7.747, -1.813, 9.634], [-3.874, -0.907, 9.634], [0.0, 0.0, 9.634], [-9.003, -5.44, 9.634], [-5.13, -4.533, 9.634], [-1.256, -3.626, 9.634], [-10.26, -9.066, 9.634], [-6.386, -8.16, 9.634], [-2.512, -7.253, 9.634], [1.361, -6.346, 9.634], [-7.642, -11.786, 9.634], [-3.769, -10.88, 9.634], [0.105, -9.973, 9.634], [-5.025, -14.506, 9.634], [-1.152, -13.6, 9.634], [2.722, -12.693, 9.634], [-11.167, -4.835, 8.348], [-7.293, -3.929, 8.348], [-3.42, -3.022, 8.348], [0.454, -2.116, 8.348], [-8.55, -7.555, 8.348], [-4.676, -6.649, 8.348], [-0.803, -5.742, 8.348], [-9.806, -11.182, 8.348], [-5.932, -10.275, 8.348], [-2.059, -9.368, 8.348], [1.815, -8.462, 8.348], [-7.189, -13.902, 8.348], [-3.315, -12.995, 8.348], [0.558, -12.088, 8.348], [-9.91, -1.209, 8.348], [-6.037, -0.302, 8.348], [3.176, -14.808, 8.348], [-9.457, -3.324, 7.028], [-5.583, -2.418, 7.028], [-1.71, -1.511, 7.028], [-12.074, -0.604, 7.028], [-6.84, -6.044, 7.028], [-2.966, -5.138, 7.028], [0.907, -4.231, 7.028], [-8.096, -9.671, 7.028], [-4.222, -8.764, 7.028], [-0.349, -7.858, 7.028], [-10.713, -6.951, 7.028], [-5.479, -12.391, 7.028], [-1.605, -11.484, 7.028], [2.268, -10.577, 7.028], [-2.862, -15.11, 7.028], [1.012, -14.204, 7.028], [-9.352, -13.297, 7.028]]}}], "notes_on_the_results": {"notes": ["the atoms of the sheet's lowest plane lie from 3.06 to 3.75 Å over the contact's top plane, and the barriers are means over places that differ by up to 0.02 eV"]}, "run_times": ["starting structure from the learned potential PET-MAD (142 atoms): 55 s on 16 vCPUs (AMD EPYC).", "r²SCAN+rVV10 relaxation in our DFT code (142 atoms): 3,002 s on 60 vCPUs (AMD EPYC).", "r²SCAN+rVV10 single point in our DFT code (142 atoms): 287 s on 60 vCPUs (AMD EPYC).", "r²SCAN+rVV10 single points on the whole and its two parts in our DFT code (142 atoms): 280 s on 60 vCPUs (AMD EPYC)."]}